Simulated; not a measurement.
{"formula": "SbH3C2O4F6", "space_group": "Cc", "property": "spin–orbit splittings at the band edges", "method": {"name": "r²SCAN with spin–orbit coupling", "program": "dft", "known_error": "In our tests on 11 semiconductors with no atom heavier than tellurium, r²SCAN's split-off energies were typically 5% under the measured ones (in Carrier and Wei, arXiv:cond-mat/0403409), while its gaps are usually too narrow, and its spin splittings have had only one test against measurement (Sakano et al., arXiv:1205.3005)."}, "notes": ["The bands, and so the gap, were made self-consistent with spin–orbit coupling, with no atom moved.", "Coordinates of k are in the reciprocal axes of the conventional cell.", "The remaining notes are on the crystal's structure and ground state.", "In a crystal of molecules, the gap in r²SCAN+rVV10 was typically 35 to 45% narrower than by G₀W₀ in our tests."], "structure": {"cell": {"a": 12.67, "b": 8.853, "c": 8.353, "beta": 132.27}, "sites": [["Sb", "4a", 0, 0.1426, 0], ["H", "4a", 0.1135, 0.4903, 0.0284], ["H", "4a", 0.2402, 0.1383, 0.9564], ["H", "4a", 0.3218, 0.2502, 0.6117], ["C", "4a", 0.1776, 0.3362, 0.7052], ["C", "4a", 0.2773, 0.2009, 0.7823], ["O", "4a", 0.1162, 0.3504, 0.7677], ["O", "4a", 0.1749, 0.4204, 0.574], ["O", "4a", 0.295, 0.1093, 0.9142], ["O", "4a", 0.3431, 0.1754, 0.7198], ["F", "4a", 0.0097, 0.3568, 0.0025], ["F", "4a", 0.0987, 0.1425, 0.2969], ["F", "4a", 0.1785, 0.1268, 0.0733], ["F", "4a", 0.3271, 0.3416, 0.4442], ["F", "4a", 0.3967, 0.357, 0.2028], ["F", "4a", 0.49, 0.4294, 0.9955]], "relaxed_in": "r²SCAN+rVV10", "starting_structure": "a calculated one from the Materials Project"}, "values": {"r²SCAN_gap_without_the_coupling_eV": 3.84, "r²SCAN_gap_with_the_coupling_eV": 3.84, "valence_top_at": "Γ", "conduction_bottom_at": "near k = (1.04, 0.04, −0.04)", "valence_spin_splitting_meV": 0, "valence_spin_splitting_coefficient_α_eV_Å": "under 0.05", "conduction_spin_splitting_meV": 0, "conduction_spin_splitting_coefficient_α_eV_Å": "under 0.05"}, "ground_state": {"method": "r²SCAN+rVV10", "program": "dft", "energy_above_hull_meV_per_atom": 72, "magnetic_order": "none"}, "notes_on_the_results": {"notes": ["Without the coupling, neither edge is a threefold level that lies clear of the other bands, so no split-off energy is given.", "Spins at the valence edge: the band's two branches lie within 1 meV of each other. Near Γ they have no splitting that is linear in k, or one with a coefficient under 0.05 eV Å.", "Spins at the conduction edge: the band's two branches lie within 1 meV of each other. Near the zone-boundary point k = (1, 0, 0) they have no splitting that is linear in k, or one with a coefficient under 0.05 eV Å."]}, "run_times": {"this_property": ["r²SCAN single point (32 atoms, 3×3×3 k-mesh): 18 s on 4 vCPUs (Intel Xeon).", "r²SCAN single point (32 atoms, 108 k-points): 17 s on 16 vCPUs (Intel Xeon).", "r²SCAN single point with band energies, 2 runs (32 atoms, 3×3×3 k-mesh): 19 s (bands at 28 k-points) and 20 s (bands at 75 k-points) on 16 vCPUs (Intel Xeon).", "r²SCAN+SOC single point with band energies (32 atoms, 3×3×3 k-mesh, with a search for the band edges over many further k-points): 1.7 min on 16 vCPUs (Intel Xeon).", "Together these used 44 vCPU-minutes."]}}